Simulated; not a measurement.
{"series": "B on Li's site in different crystals", "what_changes": "the host, in order of its band gap", "about": "These values are gathered from the members' own records, and the series may have further members that aren't given here. A pair of members is compared in the methods that have both. The methods disagree on it if two put it in opposite orders, each by more than any stated margin, and it's otherwise too close to tell if one is within that margin. Signs are counted likewise. A percentage is null where the mean size is within the margin. Agreement between methods doesn't show that they're right.", "quantities": [{"quantity": "the donor level, at which it stops being positive, in eV below the conduction-band bottom", "methods_and_checks": ["Each member is one guest atom in a supercell at one k-point, corrected for the cell's size, and usually by a larger cell in r²SCAN, which in narrow gaps has four. With VASP its structures were searched for in PBEsol and relaxed in r²SCAN, with rVV10 where that is named. The hybrids HSE06 and DD-RSH-CAM, in our DFT code, start mainly from those and from each other's, and r²SCAN's levels are set against HSE06's band edges, so the three aren't independent. Spin–orbit coupling is left out. Where an element has several sites, members may be on different ones. A value that isn't settled is left out, and the members' own records have further doubts. On 104 measured levels r²SCAN was 14% of the gap off on average, which passed our mark. It missed on 3d metals on a site and in Ge. On 105 measured levels HSE06 was 13% of the gap off on average, which passed our mark. It missed on 3d metals on a site, on interstitials and in Ge. On 98 measured levels DD-RSH-CAM was 16% of the gap off on average, which passed our mark. It missed on 3d metals on a site, on interstitials, in Ge, on single acceptors, on interstitial hydrogen and on 3d metals. The tests of the method as it's run here weren't blind: the calculation, and our rules for which values count, were refined after results on those cases had been seen, though nothing was fitted to them. In earlier blind tests against measurement, all three passed our mark on hydrogen and missed it on single donors, and r²SCAN passed it on 3d metals and missed it on single acceptors. A level in the gap is never negative, so the tally of signs says nothing here."], "members": [{"member": "LiNbO3 (R3c)", "note": "A spread carrier makes it less sure in DD-RSH-CAM. It isn't settled in r²SCAN and HSE06.", "DD-RSH-CAM": 0.18}, {"member": "LiTaO3 (R3c)", "note": "It is (+2/0) in HSE06. It isn't settled in r²SCAN.", "HSE06": 0.46, "DD-RSH-CAM": 0.8}]}, {"quantity": "formation energy from the elements at 0 K, with the Fermi level in mid-gap, in eV", "methods_and_checks": ["The guest comes from its element at 0 K, and any atom that it replaces returns to its own, so no compound limits their chemical potentials. The Fermi level is in the middle of HSE06's gap, and each method has its own lowest charge there. The elements have r²SCAN's structures and magnetic orders in each method, but for weak moments and moves worth under 0.05 eV, and any change that r²SCAN found in a larger supercell is added in each. Unless it's noted otherwise, the r²SCAN and rev-vdW-DF2 values are VASP's, shifted by our DFT code's difference from it on single points in r²SCAN. The HSE06 value comes from the same code and supercells as its levels, with no dispersion forces. The rev-vdW-DF2 value comes from single points in VASP on r²SCAN's structures and spins, at each charge within 0.5 eV of the lowest in r²SCAN. HSE06's and rev-vdW-DF2's formation energies haven't been checked against measurements."], "members": [{"member": "LiNbO3 (R3c)", "r²SCAN": -0.5, "HSE06": -0.49, "rev-vdW-DF2": -0.39}, {"member": "LiTaO3 (R3c)", "r²SCAN": 0.21, "HSE06": 0.09, "rev-vdW-DF2": 0.19}], "agreement": {"margin": 0.1, "all methods": {"on_each_member's_sign": {"agree": 1, "disagree": 0, "too_close_to_tell": 1}, "on_each_pair's_order": {"agree": 1, "disagree": 0}}, "HSE06 against r²SCAN": {"on_each_member's_sign": {"agree": 1, "disagree": 0, "too_close_to_tell": 1}, "on_each_pair's_order": {"agree": 1, "disagree": 0}, "mean_difference": -0.055, "mean_absolute_difference_as_percent_of_the_mean_size": 18.3, "mean_absolute_difference_in_changes_between_members_as_percent_of_their_mean_size": 18.3}, "rev-vdW-DF2 against r²SCAN": {"on_each_member's_sign": {"agree": 2, "disagree": 0}, "on_each_pair's_order": {"agree": 1, "disagree": 0}, "mean_difference": 0.045, "mean_absolute_difference_as_percent_of_the_mean_size": 18.3, "mean_absolute_difference_in_changes_between_members_as_percent_of_their_mean_size": 18.3}}}]}